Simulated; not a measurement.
{"formula": "Ca2NiZn4Ga3", "space_group": "P-4m2", "property": "orbital make-up of the electronic states", "method": {"name": "r²SCAN, with Löwdin's projections of the states", "program": "our DFT code", "known_error": "In our tests on 61 crystals, our DFT code and VASP agreed within 0.05 eV on a centre and 1 point on a share nine times in ten, but another choice of orbitals often changes a share by 10 to 60% of itself, and typically moves a centre by 0.1 eV, or by 0.3 for an early metal's d and 0.7 for a metal's p."}, "notes": ["Our DFT code projects the states on free atoms' orbitals, made orthogonal by Löwdin's method, and our own script averages over energy, so counts and shares are approximate.", "A shell's centre is the mean energy of the middle 80% of its filled states, over all its element's atoms, and its marks are the means around their 10% and 90% points. Its count includes its share of the bonds, so a formally empty shell has one too.", "In our tests against measurement (in arXiv:1505.05245 and arXiv:2007.11150), r²SCAN put the d states of Zn and Cd 1.6 to 3.2 eV too high.", "Energies are from the Fermi level, and states are counted down to −12 eV, or −17 for Zn 3d, Ga 4s and Ga 4p. A shell may have gaps between its marks, so its centre is a mean and needn't be a level. Weight in a distant band can pull a mark far out, and the centre too.", "Densities of states are of both spins, and are converged to about 5%, except beside narrow peaks and in dips. Those at the Fermi level are averaged over about 0.1 eV, so beside a steep edge they take in its tail.", "The rest of the states lies in shells that aren't named, such as most elements' outer s, or in no orbital, as between the atoms. Most metals' empty p shells aren't projected on, so their neighbours' counts and shares take in part of that weight.", "The empty d shell of Ca is projected on for the shares, and not for the counts.", "The d shell of Ca is wide enough to take in part of the neighbours' states, so its weight at the Fermi level can be too high."], "values": {"filled_shells": {"Ni 3d": {"electrons_per_atom": 9.0, "centre_eV": -1.42, "lower_mark_eV": -2.4, "upper_mark_eV": -0.7}, "Zn 3d": {"electrons_per_atom": 9.9, "centre_eV": -7.52, "lower_mark_eV": -7.9, "upper_mark_eV": -7.2}, "Ga 4s": {"electrons_per_atom": 1.6, "centre_eV": -6.56, "lower_mark_eV": -9.0, "upper_mark_eV": -2.3}, "Ga 4p": {"electrons_per_atom": 3.4, "centre_eV": -2.56, "lower_mark_eV": -6.3, "upper_mark_eV": -0.5}}, "states_at_the_fermi_level_per_eV_per_atom": 0.43, "mean_states_per_eV_per_atom_in_ranges_from_the_fermi_level": {"−1.5 to 0 eV": 0.68, "−0.3 to 0 eV": 0.4, "0 to 0.3 eV": 0.46, "0 to 1.5 eV": 0.34}, "shares_at_the_fermi_level_percent": {"Ga 4p": 37, "Ca 3d": 21, "Ni 3d": 17, "Ga 4s": 3, "Zn 3d": 1, "the rest": 20}, "states_at_the_fermi_level_per_eV_per_atom_of_its_element": {"Ca 3d": 0.45, "Ni 3d": 0.75, "Zn 3d": 0.014, "Ga 4s": 0.039, "Ga 4p": 0.53}}, "structure": {"cell": {"a": 4.162, "c": 10.474}, "sites": [["Ca", "2g", 0, 0.5, 0.2436], ["Ni", "1a", 0, 0, 0], ["Zn", "1c", 0.5, 0.5, 0.5], ["Zn", "1d", 0, 0, 0.5], ["Zn", "2g", 0, 0.5, 0.8759], ["Ga", "1b", 0.5, 0.5, 0], ["Ga", "2g", 0, 0.5, 0.6398]], "relaxed_in": "r²SCAN", "starting_structure": "a calculated one from the Alexandria database"}, "ground_state": {"method": "r²SCAN", "program": "our DFT code", "energy_above_hull_meV_per_atom": 93, "magnetic_order": "none"}, "notes_on_the_results": {"notes": ["Within 1.5 eV of the Fermi level the density of states, per eV and atom and averaged over about 0.1 eV, is highest (1.13) at −1.20 eV. It stays above half of that from −2.18 to −0.68 eV, which reaches beyond those 1.5 eV. Within 1.5 eV of the Fermi level it is lowest (0.22) at the upper end of that range."]}, "run_times": {"this_property": ["Our DFT code, r²SCAN single point with density of states, 2 runs (10 atoms, 324 k-points, 1,792-point k-mesh for the density of states): 23 to 31 s each on 16 vCPUs (AMD EPYC).", "Of these, the runs added for the analysis of the shells (methods run: r²SCAN) used 8.3 vCPU-minutes.", "Of these, the runs added for the analysis of the Fermi level (methods run: r²SCAN) used 6.1 vCPU-minutes.", "A calculation may also rest on runs that weren't added for it."]}}